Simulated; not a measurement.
{"title": "Selective deposition: the packing of a layer of SiMe₃(NHSiMe₃) [hexamethyldisilazane] on amorphous HfO₂ with 6.7 OH per nm²", "series": [{"series": "Selective deposition: a layer of SiMe₃(NHSiMe₃) [hexamethyldisilazane] on each surface", "what_changes": "the surface"}, {"series": "Selective deposition: a layer of each inhibitor on amorphous HfO₂ with 6.7 OH per nm²", "what_changes": "the inhibitor"}], "layer": "a layer of SiC₃H₉ from SiMe₃(NHSiMe₃), held by Si–O bonds, in place of some of the face's H", "equation": "SiMe₃(NHSiMe₃) + H* → SiC₃H₉* + SiC₃H₁₁N", "notation": "A star marks what is bound to the surface.", "method": {"slab": "The slab was cut from a glass that the learned potential PET-MAD-S 1.6 quenched from the melt, and that r²SCAN+rVV10 relaxed to zero stress. Its lower part is held, and carries three split water molecules. That potential placed the water, and annealed the slab, and r²SCAN+rVV10 then chose among several forms. For this record DFT relaxed all but the 49 held atoms of the slab's 105 (Hf₂₈H₁₄O₆₃), in a periodic cell of 11.05 by 10.82 Å at 92° (1.19 nm²) that is 30 Å high.", "dft": "Plane-wave PAW DFT, with a cutoff of 540 eV (around which the plane waves fade out), the Γ point alone, Gaussian smearing of 0.01 eV and a dipole correction. Each gas is one molecule in a box, at the same cutoff. Structures were converged on r²SCAN+rVV10's own forces, nearly always to 0.04 eV/Å, and to 0.1 unless a doubt says otherwise, by our optimiser, in which a learned potential only chooses the next point. Each energy is then a single point with a search for lower electronic states, magnetic ones included. The values in HSE06-D3(BJ), optB88-vdW, rev-vdW-DF2 and ωB97M-V are such single points on r²SCAN+rVV10's structures, and not those methods' own minima or saddles.", "form": "Its form is the product of a first reaction on the clean face: exchange of its NHSiMe₃ with the face's O–H. Our rule on r²SCAN+rVV10's rates picked it as the likeliest to last, of the forms that were calculated.", "search": "Molecules were added one at a time, from 333 starts in all, which the potential PET-MAD (PET-MAD-S 1.6, learned from r²SCAN without spin), with D3(BJ) added, relaxed and ranked. In that search each took the lowest site that was left, and the earlier ones kept theirs, though DFT may have preferred other sites at each coverage. The best were also annealed from 450 K with a second learned potential. At each listed coverage DFT took a few steps from the best few of each search, and relaxed the lowest. A lower packing may exist.", "lower_forms": "In r²SCAN+rVV10, a start from the packing of an inhibitor with other tails found the cell with 3 molecules 0.03 eV lower and the cell with 4 molecules 0.25 eV lower. DFT relaxed each such form, in which molecules or protons have moved, and perhaps some of the face's own atoms and bonds. The energies below are the lowest forms', but the structures, their other properties and the run times are the first search's. The energy of taking one molecule from the full layer, or of filling its hole, doesn't use that other inhibitor's packing."}, "known_errors": ["This method's transition states missed our check against measurements: r²SCAN+rVV10 put 18 of 19, mostly of small molecules on silicon and metals, lower against the gas than experiments do, and was off by 0.38 eV on average (76% of their mean size, or 3.7 decades in a rate at 250 °C), and rev-vdW-DF2 by 0.30 eV (59%). A second check judged r²SCAN+rVV10's mean errors by pass marks that we fixed beforehand. Its measurements are mostly of small molecules, and its desorptions mostly of weakly bound ones, near 200 K. The 55 free-energy barriers to desorption from metals were 22% off, mostly too high, which passes, but is no better than guessing one value for all (rev-vdW-DF2 was 30% off, mostly too low, and misses). Without Au and Ag r²SCAN+rVV10's error is 32%, which would miss. The 31 on bare oxides and graphite were 18% off, which passes (rev-vdW-DF2 was 29% off, and misses). The 20 prefactors of desorption were 1.5 decades off, mostly too high, which only just passes, but is no better than guessing one value for all. The 16 free-energy barriers to a first reaction on metals were 26% off, mostly too low, which misses (rev-vdW-DF2 was 26% off, mostly too low, and misses). The 14 free-energy barriers to a layer's decomposition on metals were 51% off, mostly too high, which misses, and is no better than guessing one value for all (rev-vdW-DF2 was 50% off, and misses). The worst was four times too high, in a perfect layer that left its fragments no free site, and 3 more layers gave no value. The 10 chances that a precursor reacts at a collision were 4.2 decades off, too high in 8, which misses, and is no better than guessing one value for all (rev-vdW-DF2 was 4.0 decades off, too high in 8, and misses). About half of those references are our estimates from the dose that saturates a face, whereas the calculation is for its best site. The 12 chances that H₂ or CH₄ reacts at a collision with a metal were 1.6 decades off, too high in 12, which passes (rev-vdW-DF2 was 1.0 decades off, too high in 10, and passes). The 43 full layers' densities were 27% off, which misses. On metals the outcome was right for 42 of 43 molecules that react on heating, and 18 of 27 that leave whole, which misses. Another 5 of its slowest cases hadn't ended. No rate was checked for a precursor of Mo, Ru or Hf, on a native oxide, or for any precursor on a layer.", "Of 30 random early layers that were searched again, twice as hard and from another seed, 28 (nine on conductors) were compared in r²SCAN+rVV10, as the other two had since been given another form. The full layer's count changed in 10 (36%), by one molecule in seven and by two in three, so its density is rough. At the same coverage the mean energy of adding moved by 0.05 eV on average (4% of its mean size), either way. The first molecule's moved by over 0.1 eV in five, and by 0.69 eV (32%) at most.", "This is one patch of 1.2 nm² of one glass, whose sites differ from each other and from other patches'.", "Every molecule takes one form, that of the first on the clean face, and counts only if it lies about as close to the face as that. Later reactions, such as further bonds to the face or cross-links, are left out, as are the barriers to adding each molecule. The cell holds a whole number of molecules, so the density comes in steps of 0.84 per nm². A real layer has disorder and gaps that so small a cell can't show.", "Energies are electronic ones, extrapolated to no smearing, with no zero-point, thermal or entropy terms and no spin–orbit coupling. They hold for this slab and coverage, and the slab's size wasn't varied for this case.", "These are calculated steps on ideal slabs, and no forecast of whether or where a film grows, even where the methods agree. A rule that we built on such steps called 22 of 50 published cases of selective deposition rightly (44%), where always saying “no selectivity” gets 25."], "coverages": {"about": "An energy of adding is the equation's, for each molecule that was added since the row before, and is negative where that is favourable. Heights are those of each molecule's top atom above the clean face's four highest heavy atoms. The hidden share and the widest opening (a circle's diameter) are of the molecules' van der Waals spheres, seen from straight above. The spacing is the mean distance to the nearest molecule's foot. Charges are Bader's, for each molecule's largest fragment. All but the energies are r²SCAN+rVV10's.", "in_order": [{"molecules": 0, "per_nm2": 0.0, "protons_on_the_face": {"O–H": 8}, "dipole_e_Å": 0.45, "levels_from_the_vacuum_eV": {"highest_filled": -5.68, "lowest_empty": -1.4}}, {"molecules": 1, "per_nm2": 0.8, "energy_of_adding_eV": {"r²SCAN+rVV10": -0.84, "rev-vdW-DF2": -0.74, "optB88-vdW": -0.84, "HSE06-D3(BJ)": -0.87, "ωB97M-V": -0.84}, "bonds_to_the_face": {"Si–O": {"for_each_molecule": 1.0, "mean_Å": 1.63}}, "heights_Å": [4.0], "spacing_Å": 10.8, "hidden_share": 0.25, "widest_opening_Å": 9.0, "charge_e": 0.83, "protons_on_the_face": {"O–H": 7}, "dipole_e_Å": 0.44, "levels_from_the_vacuum_eV": {"highest_filled": -5.7, "lowest_empty": -1.42}}, {"molecules": 2, "per_nm2": 1.7, "bonds_to_the_face": {"Si–O": {"for_each_molecule": 1.0, "mean_Å": 1.65}}, "heights_Å": [3.0, 3.9], "spacing_Å": 5.3, "hidden_share": 0.5, "widest_opening_Å": 4.5, "charge_e": 0.83, "protons_on_the_face": {"O–H": 6}, "dipole_e_Å": 0.5, "levels_from_the_vacuum_eV": {"highest_filled": -5.63, "lowest_empty": -1.34}}, {"molecules": 3, "is": "the full layer", "bonds_to_the_face": {"Si–O": {"for_each_molecule": 1.0, "mean_Å": 1.66}}, "heights_Å": [2.7, 3.0, 4.7], "spacing_Å": 4.7, "hidden_share": 0.76, "widest_opening_Å": 3.6, "charge_e": 0.84, "protons_on_the_face": {"O–H": 5}, "dipole_e_Å": 0.61, "levels_from_the_vacuum_eV": {"highest_filled": -5.53, "lowest_empty": -1.16}}, {"molecules": 4, "per_nm2": 3.3, "is": "one more than the full layer", "bonds_to_the_face": {"Si–O": {"for_each_molecule": 1.0, "mean_Å": 1.67}}, "heights_Å": [3.0, 3.3, 3.6, 3.8], "spacing_Å": 4.7, "hidden_share": 0.94, "widest_opening_Å": 0.9, "charge_e": 0.84, "protons_on_the_face": {"O–H": 4}, "dipole_e_Å": 0.53, "levels_from_the_vacuum_eV": {"highest_filled": -5.67, "lowest_empty": -1.27}}]}, "full_layer": {"criterion": "By our own criterion the layer is full once further molecules would each gain over 0.5 eV less than the first, on average. That is the least limit that we use.", "count_by_each_method_among_the_listed_coverages": {"r²SCAN+rVV10": 4, "rev-vdW-DF2": 4, "optB88-vdW": 4, "HSE06-D3(BJ)": 4, "ωB97M-V": 4}}, "values": [{"quantity": "the energy of adding the first molecule", "eV": {"r²SCAN+rVV10": -0.84, "rev-vdW-DF2": -0.74, "optB88-vdW": -0.84, "HSE06-D3(BJ)": -0.87, "ωB97M-V": -0.84}, "agreement": "The slab's 5 methods with dispersion agree on the sign, and span 0.13 eV, or 15% of r²SCAN+rVV10's value."}, {"quantity": "the mean energy of adding a molecule, up to the full layer", "eV": {"r²SCAN+rVV10": -0.76, "rev-vdW-DF2": -0.67, "optB88-vdW": -0.81, "HSE06-D3(BJ)": -0.86, "ωB97M-V": -0.79}, "agreement": "The slab's 5 methods with dispersion agree on the sign, and span 0.19 eV, or 25% of r²SCAN+rVV10's value."}], "structure": {"about": "The full layer as r²SCAN+rVV10 relaxed it, in Å, without the hydrogens on carbon. The vacuum lies along +z.", "cell_in_the_plane": [[11.05, 0.0], [-0.3, 10.82]], "molecules": ["Si 1.53 3.10 18.45; C 2.40 1.87 19.56; C 1.16 4.67 19.37; C -0.07 2.33 17.84", "Si 6.76 10.72 18.43; C 6.89 12.33 19.39; C 5.38 9.71 19.15; C 8.41 9.87 18.49", "Si 5.14 5.84 20.26; C 3.88 7.07 20.91; C 4.96 4.29 21.28; C 6.88 6.50 20.45"], "atoms_of_the_face_that_they_are_bonded_to": "O 6.37 11.08 16.85; O 2.52 3.45 17.16; O 4.87 5.52 18.67"}, "notes_on_the_results": {"doubts": ["By r²SCAN+rVV10 this form wouldn't be taken up in 100 s at 100 Pa and then stay for a second, between 100 and 300 °C, so the layer may not form."]}, "run_times": ["search for a layer's packing with the learned potential PET-MAD and D3(BJ), 5 runs (118 to 170 atoms): 251 to 877 s each on 32 vCPUs (AMD EPYC).", "r²SCAN+rVV10 relaxation, with the learned potential PET-MAD choosing the steps, 3 runs (105 to 129 atoms): 19 to 179 s each on 16 vCPUs (AMD EPYC).", "r²SCAN+rVV10 single point, with a search for lower electronic states, 8 runs (105 to 165 atoms): 115 to 203 s each on 16 vCPUs (AMD EPYC, Intel Xeon).", "anneals by molecular dynamics, and relaxations with a learned potential, and not DFT, 5 runs (117 to 165 atoms): 119 to 180 s each on one shared H100.", "r²SCAN+rVV10 start of a relaxation, with the learned potential PET-MAD choosing the steps, 25 runs (117 to 165 atoms): 54 to 151 s each on 16 vCPUs (AMD EPYC, Intel Xeon).", "r²SCAN+rVV10 relaxation of a molecule in the DFT code, with the learned potential PET-MAD choosing the steps, 2 runs (16 to 28 atoms): 58 to 70 s each on 8 vCPUs (AMD EPYC).", "r²SCAN+rVV10 single point of a molecule in the DFT code, with a search for lower electronic states, 2 runs (16 to 28 atoms): 48 to 77 s each on 8 vCPUs (AMD EPYC).", "search for a layer's weakest molecule with the learned potential PET-MAD and D3(BJ) (144 atoms): 87 s on 16 vCPUs (AMD EPYC).", "rev-vdW-DF2 single point, with a search for lower electronic states, 6 runs (105 to 153 atoms): 43 to 94 s each on 16 vCPUs (AMD EPYC).", "optB88-vdW single point, with a search for lower electronic states, 6 runs (105 to 153 atoms): 46 to 110 s each on 16 vCPUs (AMD EPYC).", "HSE06-D3(BJ) single point, with a search for lower electronic states, 6 runs (105 to 153 atoms): 19 to 24 s each on one H200.", "ωB97M-V single point, with a search for lower electronic states, 6 runs (105 to 153 atoms): 38 to 44 s each on one H200.", "rev-vdW-DF2 single point of a molecule in the DFT code, with a search for lower electronic states, 2 runs (16 to 28 atoms): 32 to 52 s each on 8 vCPUs (AMD EPYC).", "optB88-vdW single point of a molecule in the DFT code, with a search for lower electronic states, 2 runs (16 to 28 atoms): 42 to 48 s each on 8 vCPUs (AMD EPYC, Intel Xeon).", "HSE06-D3(BJ) single point of a molecule in the DFT code, with a search for lower electronic states (28 atoms): 15 s on one H200.", "ωB97M-V single point of a molecule in the DFT code, with a search for lower electronic states (28 atoms): 19 s on one H200.", "HSE06-D3(BJ) single point of a molecule in the DFT code, with a search for lower electronic states (16 atoms): 68 s on 8 vCPUs (AMD EPYC).", "ωB97M-V single point of a molecule in the DFT code, with a search for lower electronic states (16 atoms): 123 s on 8 vCPUs (AMD EPYC)."]}